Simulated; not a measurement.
{"material": "amorphous SiO₂/largely crystalline HfO₂ with an oxide layer of 50% Be and 50% V", "family": "dipole layers between amorphous silica and largely crystalline hafnia", "design": {"dopant": "V", "codopant": "Be", "share": 50}, "added_cations_1e14_per_cm2": {"Be": 3.63, "V": 3.63}, "method": "Learned potentials made this structure. NEP89 quenched the two films, and PET-MAD relaxed them, and then, with every mass set to 25 u, melted the middle of the stack at 5000 K, held it at 3200 K for 4.5 ps, cooled it to 1400 K in 9 ps and then to 100 K, and relaxed it. r²SCAN at 500 eV (PAW, Γ point, dipole correction) then relaxed it for up to 12 steps, towards 0.12 eV/Å. Atoms tagged 0 stayed where the potentials put them, and those tagged 2 moved as one body. The undoped stacks' and crystalline oxides' values were calculated beforehand in the DFT code, with the same PAW files. A threshold shift is the vacuum step of a blank, which is the same stack with a layer of HfO₂, less this stack's.", "check_against_measurements": "This method missed its check: for six elements, differences between mean shifts were 0.32 V off, where 0.25 was allowed and predicting no change gives 0.44. That supports a large change's direction, and not its size. The other quantities are unchecked. No measured shift was compared for Be. No measured shift was compared for V.", "limits": "There is no silicon channel, gate metal or fixed charge, and the layer was put at the interface by hand. The potentials have no explicit long-range electrostatics. PET-MAD's energies favour large dipoles more than r²SCAN's do, so it probably exaggerates differences between layers. The slab's free faces can set its gap. The melt's height is fixed by an assumed volume for each oxide, which the added thickness mostly repeats.", "note": "This is one small glass. Its step scatters from glass to glass by 0.6 to 1.2 V, depending on the layer, so only the mean of many is a prediction. A state's shares are as the DFT code divides it among the atoms, and another division would give other shares.", "zero_of_the_shifts": "The blank only adds HfO₂ to HfO₂, which should shift nothing, yet its vacuum step lies 0.26 ± 0.05 V from that of the stack with no layer, for an unknown cause. So the zero of these shifts is unsure by about that much, and those from the blank were mostly more negative than the measured ones.", "threshold_shift_of_all_cells_V": {"mean": 0.004, "standard_error": 0.084, "cells": 123, "mean_from_the_stack_with_no_layer": 0.261}, "r2SCAN": {"vacuum_step_hafnia_less_silica_eV": -1.653, "slab_gap_eV": 2.146, "highest_filled_state_shares": {"O": 0.95, "Si": 0.0, "Hf": 0.04, "V": 0.0, "Be": 0.0}, "lowest_empty_state_shares": {"O": 0.27, "Si": 0.01, "Hf": 0.01, "V": 0.71, "Be": 0.0}, "threshold_shift_V": 0.769, "largest_force_left_eV_per_angstrom": 0.093, "dopants": {"Be": {"effective_coordination_number": 3.18, "oxygen_bond_angstrom": 1.573, "share_of_its_oxygens_on_Si": 0.25, "share_of_its_oxygens_on_Hf": 0.5}, "V": {"effective_coordination_number": 3.9, "oxygen_bond_angstrom": 1.72, "share_of_its_oxygens_on_Si": 0.13, "share_of_its_oxygens_on_Hf": 0.6}}, "Si_O_Si_bridges": 44, "oxygens_on_one_Si": 8, "O_O_bonds": 0}, "structure_from_the_learned_potentials": {"cell_angstrom": [10.5, 10.5, 29.0], "elements": "O Si O O O O Si O O O Si O O Si O O Si Si Si O O Si O O O Si Si O Si O O O Si O O Si Si O O Si O Si O Si O O O O Si Si O O Si O O Si O O Si O O O O O O O Si O O O Si O O O Hf O O O O O Hf O O Hf O O Hf O O O Hf O O O Hf O O O Hf O Hf O O O O O O O O O O O Hf O O Hf Hf Hf O O Hf O O Hf Hf Hf Hf Hf Hf Hf O O O Hf Hf Hf O O O O O O Hf O V Be O O O O V Be V O Be O O O O O O O O Be O V", "tags": "0100100010110011011101001011001101001001100010000001001000010111011011111122122211121122122121122121112221121222221121222221212221111111211112121111111111111111111111", "positions_angstrom": [[7.891, 5.193, 6.454], [9.358, 1.746, 10.497], [6.822, 0.282, 8.184], [1.609, 0.13, 8.134], [1.824, 1.538, 10.414], [0.536, 1.276, 6.013], [8.693, 3.921, 7.118], [8.406, 7.182, 8.155], [1.035, 2.61, 13.364], [0.491, 7.145, 8.048], [9.013, 4.583, 10.235], [7.832, 1.772, 9.985], [2.058, 3.404, 5.504], [9.74, 7.282, 9.094], [9.743, 6.04, 10.204], [7.0, 8.806, 9.991], [4.563, 2.6, 8.393], [4.176, 9.096, 11.086], [3.476, 5.098, 11.623], [7.521, 4.552, 10.831], [5.439, 8.671, 7.887], [9.633, 9.344, 11.522], [3.94, 5.146, 5.365], [1.858, 6.798, 5.775], [3.108, 5.468, 10.082], [4.308, 0.776, 6.064], [6.255, 5.527, 10.892], [0.255, 8.834, 12.512], [6.03, 9.64, 9.038], [7.02, 7.79, 5.981], [5.441, 8.894, 12.117], [2.874, 9.268, 11.967], [7.302, 1.797, 8.45], [9.794, 8.637, 10.02], [4.41, 7.724, 5.62], [0.564, 7.515, 6.451], [6.873, 8.388, 11.562], [9.622, 7.086, 5.823], [4.414, 2.258, 5.315], [3.061, 2.284, 11.102], [9.655, 0.506, 11.476], [1.221, 1.483, 8.937], [6.127, 2.892, 8.49], [3.434, 6.524, 6.101], [5.082, 4.816, 11.748], [3.928, 3.719, 7.438], [5.436, 10.142, 5.707], [4.317, 1.161, 7.656], [8.194, 6.815, 6.575], [3.628, 3.622, 5.849], [8.135, 2.38, 7.166], [3.021, 6.119, 12.717], [0.884, 2.815, 6.433], [3.536, 6.479, 7.711], [10.131, 1.454, 9.112], [1.424, 10.497, 6.512], [8.848, 4.271, 8.679], [2.868, 0.084, 5.776], [5.616, 8.594, 6.27], [9.734, 3.289, 10.992], [0.703, 9.109, 6.194], [6.85, 6.792, 11.685], [2.709, 3.68, 11.829], [4.806, 10.205, 10.008], [10.112, 3.799, 6.345], [4.093, 2.567, 9.927], [4.062, 6.474, 9.235], [1.507, 2.741, 7.95], [5.606, 5.932, 9.438], [8.202, 8.978, 12.225], [1.025, 1.275, 16.261], [3.953, 7.852, 10.055], [1.169, 6.253, 18.381], [6.569, 1.069, 20.147], [10.101, 0.676, 22.155], [8.354, 10.06, 21.868], [1.31, 3.765, 18.136], [6.602, 9.738, 23.68], [8.352, 7.336, 21.676], [8.349, 2.086, 21.669], [8.35, 2.144, 19.474], [6.619, 3.23, 18.771], [0.713, 5.476, 15.533], [4.851, 8.59, 23.257], [5.716, 4.92, 15.965], [3.578, 8.868, 16.738], [1.35, 8.592, 23.261], [1.35, 4.813, 21.871], [8.989, 3.161, 17.766], [4.85, 10.06, 21.866], [8.35, 3.337, 23.255], [6.105, 2.47, 16.004], [8.352, 4.811, 21.869], [8.722, 8.268, 17.704], [3.164, 10.188, 18.24], [3.102, 2.045, 23.624], [3.106, 7.296, 23.633], [10.096, 3.404, 19.978], [6.601, 5.925, 22.16], [6.631, 6.283, 20.037], [9.802, 9.944, 18.211], [2.999, 0.9, 19.983], [4.849, 4.812, 21.869], [6.598, 7.297, 23.628], [6.6, 2.045, 23.623], [3.276, 6.207, 19.942], [9.724, 6.061, 20.017], [4.847, 7.337, 21.673], [8.513, 3.908, 15.05], [4.849, 2.086, 21.669], [10.097, 2.044, 23.628], [1.35, 10.061, 21.868], [3.1, 0.676, 22.154], [1.348, 7.339, 21.678], [10.217, 0.894, 19.758], [7.516, 3.999, 16.735], [8.352, 8.589, 23.259], [8.276, 7.485, 19.574], [3.1, 9.738, 23.681], [1.347, 2.088, 21.671], [4.849, 3.337, 23.254], [10.102, 9.736, 23.684], [10.098, 7.294, 23.637], [10.119, 4.792, 18.516], [10.1, 5.927, 22.163], [1.396, 7.798, 19.599], [1.349, 3.339, 23.257], [6.603, 0.674, 22.153], [3.1, 5.927, 22.161], [2.87, 4.958, 18.402], [9.994, 8.625, 19.884], [3.208, 3.432, 19.8], [3.562, 3.216, 14.64], [10.355, 3.975, 14.47], [5.087, 7.573, 19.609], [4.927, 2.251, 19.437], [6.6, 4.485, 23.682], [8.028, 0.458, 18.338], [1.287, 9.265, 18.24], [5.4, 7.115, 17.645], [1.902, 1.282, 17.667], [10.1, 4.484, 23.685], [1.403, 2.294, 19.574], [3.099, 4.485, 23.684], [0.354, 6.792, 14.461], [6.577, 10.458, 18.94], [8.546, 5.746, 17.376], [4.144, 3.402, 17.519], [10.295, 5.73, 13.269], [2.161, 0.866, 15.069], [2.532, 2.049, 13.84], [1.713, 8.731, 12.774], [4.817, 3.506, 15.929], [0.527, 2.732, 15.855], [3.234, 7.07, 13.827], [3.346, 8.707, 19.602], [5.047, 0.534, 18.296], [4.502, 7.305, 14.712], [3.411, 1.402, 12.466], [10.346, 0.228, 16.446], [9.553, 7.464, 15.312], [1.845, 7.798, 14.138], [6.604, 8.906, 19.498], [8.886, 7.151, 16.678], [3.195, 6.004, 16.679], [4.228, 7.328, 16.374]]}, "structure_after_r2SCAN": {"cell_angstrom": [10.5, 10.5, 29.0], "elements": "O Si O O O O Si O O O Si O O Si O O Si Si Si O O Si O O O Si Si O Si O O O Si O O Si Si O O Si O Si O Si O O O O Si Si O O Si O O Si O O Si O O O O O O O Si O O O Si O O O Hf O O O O O Hf O O Hf O O Hf O O O Hf O O O Hf O O O Hf O Hf O O O O O O O O O O O Hf O O Hf Hf Hf O O Hf O O Hf Hf Hf Hf Hf Hf Hf O O O Hf Hf Hf O O O O O O Hf O V Be O O O O V Be V O Be O O O O O O O O Be O V", "tags": "0100100010110011011101001011001101001001100010000001001000010111011011111122122211121122122121122121112221121222221121222221212221111111211112121111111111111111111111", "positions_angstrom": [[7.891, 5.193, 6.454], [9.356, 1.749, 10.496], [6.822, 0.282, 8.184], [1.609, 0.13, 8.134], [1.817, 1.579, 10.418], [0.536, 1.276, 6.013], [8.693, 3.921, 7.118], [8.406, 7.182, 8.155], [1.017, 2.869, 13.353], [0.491, 7.145, 8.048], [9.031, 4.586, 10.227], [7.832, 1.782, 9.984], [2.058, 3.404, 5.504], [9.74, 7.282, 9.094], [9.764, 6.037, 10.191], [6.994, 8.816, 10.001], [4.563, 2.6, 8.393], [4.157, 9.126, 11.039], [3.511, 5.138, 11.654], [7.548, 4.578, 10.84], [5.439, 8.671, 7.887], [9.598, 9.343, 11.528], [3.94, 5.146, 5.365], [1.858, 6.798, 5.775], [3.12, 5.495, 10.116], [4.308, 0.776, 6.064], [6.269, 5.533, 10.886], [0.218, 8.83, 12.539], [6.03, 9.64, 9.038], [7.02, 7.79, 5.981], [5.4, 8.918, 12.098], [2.82, 9.37, 11.842], [7.302, 1.797, 8.45], [9.775, 8.631, 10.035], [4.41, 7.724, 5.62], [0.564, 7.515, 6.451], [6.84, 8.403, 11.569], [9.622, 7.086, 5.823], [4.414, 2.258, 5.315], [3.065, 2.307, 11.104], [9.639, 0.498, 11.47], [1.221, 1.483, 8.937], [6.127, 2.892, 8.49], [3.434, 6.524, 6.101], [5.107, 4.812, 11.742], [3.928, 3.719, 7.438], [5.436, 10.142, 5.707], [4.317, 1.161, 7.656], [8.194, 6.815, 6.575], [3.628, 3.622, 5.849], [8.135, 2.38, 7.166], [3.099, 6.151, 12.78], [0.884, 2.815, 6.433], [3.536, 6.479, 7.711], [10.131, 1.445, 9.116], [1.424, 10.497, 6.512], [8.848, 4.271, 8.679], [2.868, 0.084, 5.776], [5.616, 8.594, 6.27], [9.741, 3.29, 10.987], [0.703, 9.109, 6.194], [6.824, 6.81, 11.692], [2.746, 3.712, 11.845], [4.806, 10.227, 9.98], [10.112, 3.799, 6.345], [4.103, 2.57, 9.933], [4.07, 6.473, 9.232], [1.507, 2.741, 7.95], [5.612, 5.927, 9.433], [8.169, 8.992, 12.241], [1.014, 1.697, 16.246], [3.97, 7.859, 10.041], [1.119, 6.645, 18.362], [6.523, 1.455, 20.116], [10.058, 1.091, 22.124], [8.31, 10.475, 21.837], [1.259, 4.165, 18.124], [6.558, 10.153, 23.649], [8.309, 7.751, 21.645], [8.306, 2.502, 21.638], [8.297, 2.534, 19.436], [6.582, 3.624, 18.775], [0.691, 5.838, 15.401], [4.807, 9.006, 23.226], [5.718, 5.26, 15.897], [3.546, 9.272, 16.674], [1.307, 9.007, 23.23], [1.306, 5.229, 21.84], [8.945, 3.518, 17.724], [4.807, 10.476, 21.835], [8.307, 3.752, 23.224], [6.09, 2.808, 16.0], [8.308, 5.226, 21.838], [8.738, 8.617, 17.653], [3.128, 10.579, 18.2], [3.059, 2.46, 23.593], [3.062, 7.711, 23.602], [10.03, 3.806, 19.946], [6.558, 6.34, 22.129], [6.598, 6.698, 20.008], [9.763, 10.342, 18.159], [2.951, 1.294, 19.955], [4.805, 5.228, 21.838], [6.554, 7.712, 23.597], [6.556, 2.46, 23.592], [3.244, 6.606, 19.9], [9.65, 6.469, 19.964], [4.804, 7.753, 21.642], [8.519, 4.168, 14.94], [4.805, 2.502, 21.638], [10.054, 2.459, 23.596], [1.307, 10.477, 21.837], [3.057, 1.091, 22.123], [1.304, 7.755, 21.647], [10.186, 1.296, 19.704], [7.543, 4.348, 16.606], [8.309, 9.005, 23.228], [8.236, 7.926, 19.559], [3.056, 10.153, 23.65], [1.304, 2.504, 21.64], [4.806, 3.752, 23.224], [10.059, 10.152, 23.653], [10.055, 7.71, 23.606], [10.062, 5.183, 18.48], [10.057, 6.342, 22.132], [1.355, 8.2, 19.56], [1.306, 3.755, 23.226], [6.559, 1.089, 22.122], [3.056, 6.343, 22.13], [2.822, 5.344, 18.369], [9.952, 9.054, 19.865], [3.169, 3.832, 19.767], [3.595, 3.5, 14.573], [10.359, 4.292, 14.368], [5.048, 7.96, 19.565], [4.891, 2.645, 19.403], [6.556, 4.901, 23.651], [7.984, 0.83, 18.314], [1.249, 9.654, 18.2], [5.388, 7.527, 17.592], [1.884, 1.69, 17.65], [10.057, 4.9, 23.654], [1.357, 2.689, 19.548], [3.055, 4.901, 23.653], [0.301, 7.123, 14.316], [6.526, 10.853, 18.906], [8.57, 6.082, 17.203], [4.111, 3.795, 17.482], [10.226, 6.007, 13.162], [2.149, 1.225, 15.086], [2.542, 2.332, 13.801], [1.714, 8.858, 12.72], [4.812, 3.849, 15.897], [0.57, 3.166, 15.836], [3.276, 7.212, 13.812], [3.311, 9.105, 19.56], [5.008, 0.922, 18.266], [4.522, 7.603, 14.679], [3.382, 1.478, 12.502], [10.313, 0.67, 16.42], [9.549, 7.831, 15.217], [1.91, 7.984, 14.064], [6.55, 9.307, 19.466], [8.887, 7.52, 16.591], [3.16, 6.421, 16.664], [4.207, 7.726, 16.333]]}, "run_times": ["melt and quench of 2 cells with the learned potential PET-MAD, 64 runs (166 atoms): 1,975 to 5,824 s each on 4 vCPUs (AMD EPYC, Intel Xeon).", "r²SCAN relaxation, 127 runs (166 atoms): 112 to 1,187 s each on 16 vCPUs (AMD EPYC, Intel Xeon).", "HSE06 single point, 4 runs (166 atoms): 580 to 856 s each on 16 vCPUs (AMD EPYC, Intel Xeon)."]}